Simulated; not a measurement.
{"fragment": "CH2CH2OH", "formula": "C2H5O", "covered_by": "PhEt*, 3 in the cell, or 1.7 a nm²", "abbreviations": {"PhEt": "ethylbenzene, C8H10"}, "face": "Mo(110)", "about": "Part of a network of reactions for the thermal atomic layer deposition of Mo on itself. The slab was cut from the crystal at rev-vdW-DF2's lattice (a = 3.149 Å), and is 6.7 Å thick, with its lowest 50% of atoms held. In rev-vdW-DF2's tests of this slab with Cl, CO and an adatom, a finer k-mesh than the energies' moved an energy of adsorption by up to 0.03 eV (1.5%), a wider cell (where the site was the same) by 0.02 eV (0.8%), and more held layers by 0.02 eV (0.9%), where the percentages are of those energies' mean size. ", "method": "Plane-wave PAW DFT in our DFT code. rev-vdW-DF2 made the structures and vibrations, from starts that learned potentials proposed, and r²SCAN+rVV10, optB88-vdW and RPBE are single points on those structures. optB88-vdW is close kin to rev-vdW-DF2, so their agreement shows little. RPBE has no dispersion, so it binds large fragments too weakly, to the slab and to each other. A star marks what is adsorbed. Energies are electronic, with no zero-point energy unless they say so. PET-MAD ran with D3 dispersion. The slab is Mo100, with its lowest 50 atoms held, in a cell of 1.75 nm² by 25 Å, with a dipole correction. Its k-mesh is 2×2 shifted for structures and 3×3 for energies, which are extrapolated from a Gaussian smearing of 0.2 eV. Each energy had a search for lower electronic states. rev-vdW-DF2's also tested for a magnet, and the other methods have spin only where it found one. In a bond or a structure the slab's atoms are marked (s) and the layer's (l), and z is from the slab's highest atom under the layer alone. Atoms count as bonded within 1.22 times the sum of their covalent radii plus 0.1 Å, and hollows of different stacking aren't told apart. Wavenumbers are with the slab held still, so by the reduced mass the stretch of a bond to one of its atoms is too low, by up to about half where that atom is much the lighter. The layer is held still too, so the stretch of a heavy atom's bond to one of its light atoms can be several times too low. The layer's copies are spectators, and whatever the equation names is added to them. Every structure has that same count, which stay whole on the slab but are arranged anew, and its energy is taken against the layer alone, as its own search arranged it, which needn't be the lowest way. What is added can squeeze the spectators into the rest of a small cell, which can cost more than on a wide face at this coverage. Only a metal atom that is added, bare or in a complex, may bond to spectators, and not if one of its ligands is their like. Any other bond to one counts as another species, and so as another step. Whether such a layer would form, or last at a process's temperature, isn't tested here.", "the_layer_alone_in_rev-vdW-DF2": {"copies_by_their_bonds": {"C to 1 Mo (×3); C to 2 Mo (×2); C to 3 Mo": 3}}, "known_errors": ["Against 9 binding energies of H, O and small molecules on Ru, Rh and Ir, derived from measurements, the mean absolute error was 0.33 eV (29% of the mean size) in rev-vdW-DF2, 0.49 (43%) in r²SCAN+rVV10, 0.33 (29%) in optB88-vdW and 0.29 (25%) in RPBE. In rev-vdW-DF2, all of them were too strong. RPBE's error is mostly that of NH₃ and two alkanes, which it binds too weakly or not at all. In rev-vdW-DF2, 7 differences between them of over 0.2 eV (0.61 on average) were 25% off, and 100% had the right sign. So rev-vdW-DF2 missed our pass mark (0.2 eV and 25%, with differences under 50% off and 85% right in sign). Trends between faces are barely tested. No measured case had a halogen, a precursor or a large ligand, or was on Mo or a compound.", "That check is of clean faces. Among spectators only two values were checked, water's binding among O on Ru and CO's barrier to burning among O on Rh (with 0.44 of a layer, against the measured 0.5), and the mean absolute error was 0.18 eV (20% of the mean size) in rev-vdW-DF2, 0.33 (37%) in r²SCAN+rVV10, 0.18 (21%) in optB88-vdW and 0.27 (30%) in RPBE. These are too few for a pass.", "A lower arrangement may exist. A fragment that is no step's reactant has seldom had such a start.", "Of 161 random states and tops on covered faces, a search twice as long from another seed found one lower by over 0.1 eV for 29 (18%), by 1.12 eV at most, and only a higher one for 25. It found one for 1 of the 2 that had none.", "In 14 random cases with no spin in the narrower cells, VASP's r²SCAN+rVV10 gave the saddles' heights over their two ends within 0.008 eV of this program's on average (1.0% of their mean size), and 0.04 eV at worst."], "search": "The learned potential PET-MAD relaxed 73 starts, and then 32 changes to the lowest. Some were set aside, as a spectator broke up (6 starts); it broke up (4 starts). Another learned potential relaxed the lowest again. DFT relaxed 4 of the proposed structures.", "reaction": "2 CH4(g) + H2O(g) → CH2CH2OH* + 2.5 H2(g)", "its_energy_eV": {"covered": {"rev-vdW-DF2": 1.17, "r²SCAN+rVV10": 1.24, "optB88-vdW": 1.12, "RPBE": 2.58, "range": "1.46 eV, 96% of their mean size (0.12 eV without RPBE)", "signs": "agree"}, "clean": {"rev-vdW-DF2": 0.9, "r²SCAN+rVV10": 0.91, "optB88-vdW": 0.89, "RPBE": 2.19}}, "rise_from_the_clean_face_eV": {"rev-vdW-DF2": 0.27, "r²SCAN+rVV10": 0.33, "optB88-vdW": 0.24, "RPBE": 0.39, "range": "0.15 eV, 49% of their mean size (0.09 eV without RPBE)", "signs": "agree"}, "in_rev-vdW-DF2": {"bonded": "C to 2 Mo; H to 1 Mo; O to 1 Mo", "bonded_on_the_clean_face": "C to 2 Mo; H to 1 Mo; O to 2 Mo", "bonds_to_the_slab_Å": {"C1–Mo(s)": [2.35, 2.44], "H3–Mo(s)": [2.15], "O7–Mo(s)": [2.25]}, "own_bonds_Å": {"C1–H2": 1.11, "C1–H3": 1.13, "C1–C4": 1.51, "C4–H5": 1.1, "C4–H6": 1.1, "C4–O7": 1.48, "O7–H8": 0.98}, "bader_charge_e": -0.55, "bader_charges_e": {"C1": -0.39, "H2": -0.01, "H3": -0.04, "C4": 0.4, "H5": 0.0, "H6": 0.01, "O7": -1.09, "H8": 0.55}, "work_function_eV": {"the_layer_alone": 3.58, "with_it": 3.39}, "wavenumbers_cm-1": "82 123 129 221 259 306 349 407 555 821 879 970 1091 1108 1160 1220 1336 1352 1432 2609 2870 2916 2965 3551", "to_the_nearest_spectators_Å": ["H6–H(l) 2.26", "O7–H(l) 2.67", "H3–H(l) 2.81"], "structure_Å": "C1 0.00 0.00 1.90; H2 0.62 -0.84 2.27; H3 -1.05 -0.43 1.98; C4 0.07 1.19 2.82; H5 0.68 0.99 3.72; H6 -0.93 1.53 3.12; O7 0.72 2.33 2.13; H8 0.57 3.17 2.61; Mo(s) -1.41 0.01 -0.10; Mo(s) 1.24 -0.08 -0.09; Mo(s) 0.38 2.59 -0.08; H(l) -2.18 3.34 2.65; H(l) 3.39 2.35 2.11; H(l) -1.55 -3.15 2.50"}, "notes": ["Some of the clean face's values are from a cell of another width."], "run_times": ["a search for a fragment's layers with the learned potential PET-MAD (226 atoms): 3,383 s on 16 vCPUs (AMD EPYC).", "anneals by molecular dynamics, and relaxations with a learned potential, and not DFT (154 atoms): 136 s on one shared H100.", "relaxations with a learned potential, and not DFT, 2 runs (154 to 162 atoms): 2 s each on one shared H100.", "rev-vdW-DF2 relaxation of a slab in our DFT code, 9 runs (154 to 162 atoms): 256 to 949 s each on 16 vCPUs (AMD EPYC, Intel Xeon).", "a run of our DFT code that needed more memory, 2 runs (154 to 162 atoms): 186 to 310 s each on 16 vCPUs (AMD EPYC).", "rev-vdW-DF2 single point on a slab in our DFT code, with a search for lower electronic states, 2 runs (154 to 162 atoms): 258 to 259 s each on 32 vCPUs (AMD EPYC).", "a search for a fragment's poses with the learned potential PET-MAD (108 atoms): 536 s on 16 vCPUs (AMD EPYC).", "a search for a fragment's poses among spectators with the learned potential PET-MAD (162 atoms): 1,168 s on 16 vCPUs (Intel Xeon).", "rev-vdW-DF2 single point on a slab in our DFT code, with a search for lower electronic states, 2 runs (154 atoms): 61 to 548 s each on 16 vCPUs (AMD EPYC).", "r²SCAN+rVV10 single point on a slab in our DFT code, with a search for lower electronic states, 2 runs (154 to 162 atoms): 332 to 385 s each on 16 vCPUs (AMD EPYC).", "optB88-vdW single point on a slab in our DFT code, with a search for lower electronic states, 2 runs (154 to 162 atoms): 117 to 175 s each on 16 vCPUs (AMD EPYC).", "RPBE single point on a slab in our DFT code, with a search for lower electronic states, 2 runs (154 to 162 atoms): 88 to 94 s each on 16 vCPUs (AMD EPYC).", "rev-vdW-DF2 force constants of an adsorbate by finite differences in our DFT code, 2 runs (162 atoms): 1,120 to 2,795 s each on 16 vCPUs (AMD EPYC, Intel Xeon)."]}